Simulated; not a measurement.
{"material": "amorphous Be₀.₇In₀.₃O₁.₁₅ on Si", "family": "amorphous insulators on silicon, germanium and other cubic channels", "design": {"channel": "Si", "host": "Be", "guest": "In", "share": 0.3, "nitrogen": 0}, "what": "one cell of amorphous Be₀.₇In₀.₃O₁.₁₅", "formula": "Be46In20O76", "method": "Quenched from the melt with the learned potential PET-MAD, which also gave the vibrations, and relaxed with its cell in r²SCAN (our DFT code). The gap with vibrations is from one snapshot, so its difference from the gap at rest is noisy. A gap is at Γ. It passes over one filled level for every 20 anions, and up to as many empty ones that are spread over fewer than ten atoms. The optical permittivity is from r²SCAN in VASP.", "check_against_measurements": {"summary": "This method failed its check, against internal photoemission from one group on 12 channels and photoemission from seven groups on silicon. Between channels, a change in the insulator's conduction edge over the channel's valence edge was 0.68 eV off (root mean square), where 0.5 was allowed and predicting no change gives 0.70. A change of insulator was 0.69 eV off for electrons, against 0.64, and 0.87 for holes, against 0.92. Without silica, both were about twice as far off as predicting no change. Against internal photoemission, the conduction edges of insulators other than silica lay 0.5 eV too low on silicon, on average, and 0.5 eV too high on germanium. Barriers for holes were 0.7 eV too high on average, and Al₂O₃'s and HfO₂'s on silicon 0.9 to 2.3 eV too high. Nine of the alloy channels weren't compared, SiGe among them. The channel's gap, which the barrier for electrons subtracts, is unchecked, as are the density, the permittivity and the bonds.", "properties": {}}, "caveats": ["By our own rule, a cell is partly crystallised if its cations' strongest Bragg peak is over half a perfect crystal's. Glassy ones have 0.15 to 0.4 of it, and some lie between.", "The hybrid's gaps of these glasses can miss those of real films by about 2 eV either way. Silica's is 9.9 eV against a measured 8.9 (Afanas'ev and Stesmans, 2000)."], "quench_ps": 15.3, "partly_crystallised": false, "density_g_cm3": 4.479, "optical_permittivity_zz": 3.378, "gap_ev": {"r2scan": 2.763, "hse06": 3.807, "dielectric_dependent_pbe0": 4.986, "dielectric_dependent_pbe0_with_vibrations": 4.82}, "cations": {"Be": {"anions_around": 3.739, "median_bond_angstrom": 1.626}, "In": {"anions_around": 5.5, "median_bond_angstrom": 2.167}}, "largest_force_left_ev_angstrom": 0.066, "structure_from_learned_potential": {"lattice_angstrom": [[11.368, 0.0, 0.0], [0.0, 11.368, 0.0], [0.0, 0.0, 11.368]], "sites_fractional": [["O", 0.7849, 0.6314, 0.514], ["O", 0.8571, 0.8163, 0.87], ["O", 0.1116, 0.8557, 0.4824], ["Be", 0.8958, 0.3073, 0.6194], ["O", 0.2501, 0.0014, 0.0211], ["O", 0.6477, 0.9235, 0.7206], ["In", 0.2811, 0.8173, 0.5634], ["In", 0.5805, 0.12, 0.7242], ["O", 0.5656, 0.0398, 0.5513], ["O", 0.4557, 0.0116, 0.1025], ["O", 0.7894, 0.0664, 0.5959], ["O", 0.0754, 0.4162, 0.1561], ["In", 0.5562, 0.4518, 0.209], ["Be", 0.8733, 0.5238, 0.5288], ["Be", 0.7931, 0.7753, 0.5047], ["O", 0.6097, 0.1695, 0.9844], ["In", 0.8186, 0.622, 0.2971], ["Be", 0.7977, 0.9469, 0.669], ["O", 0.9357, 0.2331, 0.7318], ["O", 0.2317, 0.4885, 0.5262], ["In", 0.0779, 0.9505, 0.1248], ["Be", 0.47, 0.9959, 0.4566], ["Be", 0.2585, 0.3663, 0.5886], ["In", 0.3578, 0.2903, 0.3099], ["Be", 0.0765, 0.5564, 0.16], ["Be", 0.0846, 0.2139, 0.7105], ["Be", 0.565, 0.2956, 0.0191], ["O", 0.3383, 0.4736, 0.3047], ["Be", 0.3206, 0.5434, 0.43], ["O", 0.0243, 0.3786, 0.8832], ["Be", 0.3239, 0.1064, 0.0915], ["Be", 0.9274, 0.294, 0.8585], ["O", 0.2696, 0.6867, 0.4097], ["O", 0.4822, 0.295, 0.1457], ["O", 0.0335, 0.8345, 0.2709], ["O", 0.4061, 0.1351, 0.722], ["Be", 0.0645, 0.9419, 0.3768], ["O", 0.3764, 0.3782, 0.6835], ["Be", 0.5769, 0.08, 0.0831], ["In", 0.3892, 0.5604, 0.6959], ["O", 0.8566, 0.8336, 0.6206], ["O", 0.5598, 0.3408, 0.3642], ["O", 0.6455, 0.2499, 0.571], ["Be", 0.4822, 0.9095, 0.2166], ["Be", 0.3651, 0.9235, 0.0348], ["O", 0.012, 0.5829, 0.5437], ["O", 0.7332, 0.1582, 0.7947], ["O", 0.097, 0.2325, 0.36], ["O", 0.4685, 0.3606, 0.9264], ["O", 0.9704, 0.0323, 0.4339], ["O", 0.6529, 0.4091, 0.0451], ["O", 0.8384, 0.2932, 0.2368], ["In", 0.0821, 0.6944, 0.3937], ["O", 0.068, 0.1597, 0.1269], ["Be", 0.7419, 0.1591, 0.9301], ["Be", 0.3534, 0.7642, 0.3291], ["O", 0.4558, 0.6046, 0.1521], ["O", 0.8531, 0.434, 0.6398], ["Be", 0.8448, 0.1237, 0.7214], ["Be", 0.0309, 0.1643, 0.4667], ["Be", 0.9135, 0.9653, 0.8963], ["O", 0.3081, 0.2209, 0.013], ["Be", 0.3166, 0.5408, 0.1728], ["Be", 0.3342, 0.4757, 0.944], ["Be", 0.6752, 0.1148, 0.5234], ["In", 0.8743, 0.6497, 0.961], ["In", 0.1387, 0.3203, 0.021], ["O", 0.9041, 0.0014, 0.759], ["O", 0.7773, 0.4907, 0.88], ["O", 0.2268, 0.9534, 0.6711], ["Be", 0.3328, 0.7091, 0.9172], ["O", 0.1421, 0.3419, 0.6713], ["Be", 0.3864, 0.3282, 0.0534], ["O", 0.1568, 0.1541, 0.8282], ["O", 0.6069, 0.6876, 0.9712], ["O", 0.7849, 0.6819, 0.1219], ["Be", 0.6596, 0.0372, 0.3018], ["Be", 0.1651, 0.6923, 0.7787], ["O", 0.8491, 0.4543, 0.404], ["Be", 0.5804, 0.9007, 0.5947], ["Be", 0.1416, 0.15, 0.2551], ["O", 0.2059, 0.6243, 0.1501], ["O", 0.4531, 0.8697, 0.5332], ["O", 0.4489, 0.5318, 0.5111], ["O", 0.4808, 0.7263, 0.3662], ["O", 0.0436, 0.9678, 0.9452], ["O", 0.0022, 0.5767, 0.2831], ["O", 0.3969, 0.5859, 0.8906], ["In", 0.9924, 0.3753, 0.3099], ["Be", 0.7694, 0.9771, 0.0895], ["O", 0.8261, 0.0536, 0.9809], ["Be", 0.2891, 0.0069, 0.3061], ["O", 0.8341, 0.2746, 0.9618], ["O", 0.0961, 0.1338, 0.5917], ["Be", 0.5454, 0.8326, 0.4201], ["Be", 0.9064, 0.7696, 0.7417], ["O", 0.237, 0.4118, 0.874], ["O", 0.149, 0.0133, 0.2928], ["Be", 0.7677, 0.3911, 0.9754], ["In", 0.7423, 0.3006, 0.3958], ["In", 0.8819, 0.1604, 0.1279], ["In", 0.6053, 0.6221, 0.5134], ["Be", 0.1234, 0.4268, 0.7938], ["O", 0.889, 0.6297, 0.754], ["O", 0.6376, 0.5849, 0.3052], ["Be", 0.8316, 0.5092, 0.7506], ["Be", 0.4898, 0.7192, 0.0637], ["O", 0.347, 0.0419, 0.4275], ["O", 0.6812, 0.0633, 0.1714], ["Be", 0.9006, 0.8669, 0.2744], ["Be", 0.6758, 0.7647, 0.0944], ["Be", 0.5369, 0.6777, 0.2526], ["O", 0.3474, 0.8816, 0.2591], ["O", 0.1993, 0.7056, 0.9129], ["O", 0.5586, 0.7894, 0.1702], ["O", 0.9026, 0.2373, 0.4985], ["In", 0.4957, 0.348, 0.5429], ["O", 0.2891, 0.7073, 0.7052], ["Be", 0.1209, 0.5087, 0.5993], ["O", 0.6926, 0.8848, 0.032], ["In", 0.3244, 0.2562, 0.8272], ["O", 0.0513, 0.7655, 0.7207], ["Be", 0.0104, 0.6331, 0.6815], ["O", 0.1158, 0.5556, 0.7331], ["O", 0.3993, 0.7998, 0.9933], ["O", 0.8346, 0.7955, 0.3674], ["O", 0.6502, 0.809, 0.5111], ["O", 0.3134, 0.4405, 0.0751], ["In", 0.0433, 0.9424, 0.638], ["O", 0.8836, 0.9634, 0.1768], ["O", 0.552, 0.9553, 0.3389], ["Be", 0.8556, 0.0935, 0.473], ["O", 0.3274, 0.2731, 0.496], ["Be", 0.1517, 0.6602, 0.0284], ["In", 0.5803, 0.5216, 0.8916], ["O", 0.0252, 0.619, 0.0424], ["O", 0.2904, 0.1449, 0.2249], ["Be", 0.1545, 0.0432, 0.914], ["In", 0.6682, 0.8262, 0.8673], ["O", 0.7309, 0.1086, 0.3948], ["O", 0.5764, 0.5764, 0.7108], ["In", 0.2799, 0.1051, 0.5832]]}, "structure_after_r2scan": {"lattice_angstrom": [[11.492, 0.208, -0.01], [0.208, 11.398, 0.155], [-0.01, 0.155, 11.121]], "sites_fractional": [["O", 0.7796, 0.6315, 0.517], ["O", 0.8624, 0.8149, 0.873], ["O", 0.114, 0.8509, 0.4838], ["Be", 0.8956, 0.3088, 0.6197], ["O", 0.2459, 0.0018, 0.0239], ["O", 0.6534, 0.9332, 0.7225], ["In", 0.2878, 0.8247, 0.5602], ["In", 0.5814, 0.1265, 0.7354], ["O", 0.5622, 0.0498, 0.5505], ["O", 0.4504, 0.017, 0.0989], ["O", 0.7884, 0.0684, 0.59], ["O", 0.1235, 0.3962, 0.1816], ["In", 0.5402, 0.4438, 0.1998], ["Be", 0.8724, 0.5261, 0.5325], ["Be", 0.7909, 0.7755, 0.5064], ["O", 0.6066, 0.1651, 0.951], ["In", 0.8151, 0.6201, 0.3012], ["Be", 0.7983, 0.9488, 0.6662], ["O", 0.9402, 0.2325, 0.7326], ["O", 0.224, 0.4882, 0.5183], ["In", 0.0766, 0.9478, 0.1226], ["Be", 0.4668, 0.0024, 0.4592], ["Be", 0.2571, 0.3679, 0.5898], ["In", 0.2614, 0.3154, 0.3172], ["Be", 0.0943, 0.5427, 0.1648], ["Be", 0.0852, 0.2183, 0.7132], ["Be", 0.5613, 0.2932, 0.9936], ["O", 0.3383, 0.4761, 0.3114], ["Be", 0.3208, 0.549, 0.4332], ["O", 0.021, 0.3756, 0.8866], ["Be", 0.3217, 0.1022, 0.0965], ["Be", 0.9254, 0.2936, 0.8585], ["O", 0.2749, 0.6898, 0.4055], ["O", 0.5064, 0.2493, 0.1223], ["O", 0.0333, 0.8303, 0.2699], ["O", 0.4058, 0.13, 0.7321], ["Be", 0.0642, 0.9375, 0.3781], ["O", 0.3711, 0.3782, 0.6775], ["Be", 0.5607, 0.1164, 0.085], ["In", 0.3903, 0.5572, 0.698], ["O", 0.854, 0.8325, 0.6209], ["O", 0.5674, 0.341, 0.3504], ["O", 0.6394, 0.2558, 0.5641], ["Be", 0.4836, 0.9166, 0.214], ["Be", 0.3639, 0.9257, 0.0336], ["O", 0.0088, 0.5806, 0.5461], ["O", 0.7405, 0.1725, 0.7797], ["O", 0.0963, 0.2298, 0.3609], ["O", 0.4697, 0.364, 0.905], ["O", 0.9733, 0.0329, 0.4386], ["O", 0.6422, 0.4069, 0.0366], ["O", 0.8411, 0.3019, 0.2303], ["In", 0.0872, 0.6874, 0.3959], ["O", 0.0557, 0.1577, 0.127], ["Be", 0.7437, 0.1593, 0.9171], ["Be", 0.3606, 0.7656, 0.3283], ["O", 0.4531, 0.6159, 0.1613], ["O", 0.8539, 0.4346, 0.6443], ["Be", 0.8486, 0.1251, 0.7136], ["Be", 0.0292, 0.1625, 0.4728], ["Be", 0.9145, 0.9656, 0.8945], ["O", 0.3063, 0.219, 0.017], ["Be", 0.3287, 0.5435, 0.1766], ["Be", 0.357, 0.4601, 0.9502], ["Be", 0.6709, 0.1217, 0.5203], ["In", 0.8832, 0.6442, 0.9634], ["In", 0.1313, 0.3017, 0.0202], ["O", 0.9061, 0.0006, 0.754], ["O", 0.7783, 0.4938, 0.8835], ["O", 0.225, 0.9497, 0.6798], ["Be", 0.3313, 0.7076, 0.9232], ["O", 0.1402, 0.3496, 0.6743], ["Be", 0.3903, 0.2996, 0.0792], ["O", 0.1589, 0.1604, 0.8328], ["O", 0.6068, 0.6919, 0.9742], ["O", 0.7914, 0.6794, 0.1222], ["Be", 0.655, 0.0482, 0.2962], ["Be", 0.1665, 0.6927, 0.7753], ["O", 0.8499, 0.4575, 0.4058], ["Be", 0.5854, 0.9097, 0.5965], ["Be", 0.1338, 0.1408, 0.2509], ["O", 0.2124, 0.6118, 0.143], ["O", 0.4589, 0.8753, 0.5401], ["O", 0.4472, 0.5311, 0.5109], ["O", 0.4884, 0.7309, 0.3743], ["O", 0.045, 0.9689, 0.9407], ["O", 0.0117, 0.5676, 0.2815], ["O", 0.3977, 0.584, 0.8969], ["In", 0.9855, 0.3762, 0.3085], ["Be", 0.7636, 0.9809, 0.085], ["O", 0.8242, 0.0521, 0.9733], ["Be", 0.2858, 0.0067, 0.3095], ["O", 0.8304, 0.2738, 0.9613], ["O", 0.0978, 0.1375, 0.5959], ["Be", 0.549, 0.8406, 0.4219], ["Be", 0.9075, 0.7696, 0.7421], ["O", 0.2364, 0.4136, 0.8957], ["O", 0.1464, 0.0072, 0.2912], ["Be", 0.7623, 0.3907, 0.976], ["In", 0.7409, 0.3093, 0.3935], ["In", 0.8685, 0.1576, 0.1292], ["In", 0.6005, 0.626, 0.5139], ["Be", 0.1253, 0.4312, 0.8059], ["O", 0.8935, 0.6285, 0.758], ["O", 0.6368, 0.578, 0.3016], ["Be", 0.8344, 0.5113, 0.7543], ["Be", 0.4912, 0.7254, 0.0672], ["O", 0.3366, 0.0343, 0.4359], ["O", 0.6781, 0.0757, 0.1614], ["Be", 0.8999, 0.8627, 0.2715], ["Be", 0.6786, 0.7635, 0.0978], ["Be", 0.5412, 0.6766, 0.2574], ["O", 0.3507, 0.8853, 0.259], ["O", 0.1987, 0.7071, 0.9122], ["O", 0.5614, 0.7915, 0.1731], ["O", 0.9029, 0.2405, 0.4965], ["In", 0.4836, 0.3435, 0.5189], ["O", 0.2859, 0.7031, 0.6975], ["Be", 0.1184, 0.499, 0.6047], ["O", 0.6969, 0.8828, 0.036], ["In", 0.3279, 0.2617, 0.8284], ["O", 0.0497, 0.7639, 0.7196], ["Be", 0.0125, 0.6327, 0.683], ["O", 0.1192, 0.5563, 0.7379], ["O", 0.3965, 0.8015, 0.9928], ["O", 0.8372, 0.7909, 0.3665], ["O", 0.654, 0.8171, 0.5116], ["O", 0.3638, 0.4307, 0.0939], ["In", 0.0457, 0.9408, 0.6383], ["O", 0.8801, 0.9651, 0.1768], ["O", 0.5501, 0.9648, 0.3361], ["Be", 0.8528, 0.0929, 0.4674], ["O", 0.3141, 0.2715, 0.497], ["Be", 0.1527, 0.6434, 0.0207], ["In", 0.5834, 0.5315, 0.8898], ["O", 0.0343, 0.5863, 0.0373], ["O", 0.2778, 0.1502, 0.2279], ["Be", 0.1557, 0.0422, 0.9119], ["In", 0.6748, 0.8289, 0.8692], ["O", 0.7308, 0.115, 0.3874], ["O", 0.5723, 0.5901, 0.7088], ["In", 0.2797, 0.1035, 0.5955]]}, "run_times": ["r²SCAN and HSE06 on the channel's crystal in our DFT code (8 atoms): 26 s on 16 vCPUs (Intel Xeon).", "melt, quench and vibrations of the glass with PET-MAD, 6 runs (142 atoms): 2,126 to 3,503 s each on 4 vCPUs (AMD EPYC, Intel Xeon).", "r²SCAN relaxation of the glass in our DFT code, 6 runs (142 atoms): 213 to 849 s each on 16 vCPUs (AMD EPYC).", "levels of the glass in our DFT code, once with HSE06 and twice with dielectric-dependent PBE0, 6 runs (142 atoms): 196 to 513 s each on 16 vCPUs (AMD EPYC).", "melt and quench of the insulator on the channel with PET-MAD, 10 runs (261 atoms): 742 to 6,594 s each on 16 vCPUs (AMD EPYC, Intel Xeon).", "r²SCAN relaxation of the stack in our DFT code, 10 runs (261 atoms): 170 to 420 s each on 16 vCPUs (AMD EPYC, Intel Xeon)."]}